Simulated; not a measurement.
{"formula": "CsErZnSe3", "space_group": "Cmcm", "property": "relaxed structure and ground state", "method": {"name": "BLYP", "program": "our DFT code", "in_general": "The crystal is relaxed with density functional theory in our DFT code, a plane-wave PAW code, using BLYP, a GGA functional, with spin. DFT starts from a learned potential's guess (PET-MAD or PET-OMat) where that lies near the starting structure, and from the starting structure too where the guess goes far. A few collinear magnetic orders are tried wherever a moment survives, and the relaxation keeps the starting symmetry unless such an order lowers it. All this is at 0 K, for perfectly ordered crystals, without zero-point energy, spin–orbit coupling, a Hubbard U or long-range dispersion forces.", "caveats": ["Holding 4f in the core can leave false steps in formation energy against La and Lu, which keep it in the valence. We haven't measured them in BLYP. A frozen 4f shell overstates the lanthanides' contraction. In our r²SCAN tests against measured cells, insulators' volumes were typically 2% too large with Pr or Nd and 1 to 2% too small with Dy to Tm, against 0.5% too large with Y, La or Lu.", "Our PAW files hold the 4f electrons of Er in the core, as those of a trivalent ion, so its 4f moments and levels are left out unless a method treats that shell by name."]}, "notes": ["Er is calculated as trivalent, with its 4f electrons held in the core, so their moment and levels are left out. Its PAW file is pslibrary's, regenerated by Quantum ESPRESSO 7.5's atomic code with an added f projector that was set by agreement with VASP.", "Holding 4f in the core can leave false steps in formation energy against La and Lu, which keep it in the valence. We haven't measured them in BLYP. A frozen 4f shell overstates the lanthanides' contraction. In our r²SCAN tests against measured cells, insulators' volumes were typically 2% too large with Pr or Nd and 1 to 2% too small with Dy to Tm, against 0.5% too large with Y, La or Lu."], "values": {"volume_Å3_per_atom": 33.11, "density_g_per_cm3": 5.04, "formation_energy_eV_per_atom": -1.47, "band_gap_eV": 2.07, "least_direct_gap_eV": 2.07, "magnetic_order_without_4f_moments": "none"}, "structure": {"cell": {"a": 4.256, "b": 16.699, "c": 11.18}, "sites": [["Cs", "4c", 0, 0.2571, 0.25], ["Er", "4a", 0, 0, 0], ["Zn", "4c", 0, 0.5378, 0.25], ["Se", "4c", 0, 0.9463, 0.25], ["Se", "8f", 0, 0.388, 0.5585]], "relaxed_in": "BLYP", "starting_structure": "a measured one from the Crystallography Open Database", "before_relaxation": {"space_group": "Cmcm", "cell": {"a": 4.117, "b": 15.816, "c": 10.857}, "sites": [["Cs", "4c", 0, 0.2589, 0.25], ["Er", "4a", 0, 0, 0], ["Zn", "4c", 0, 0.5405, 0.25], ["Se", "4c", 0, 0.9456, 0.25], ["Se", "8f", 0, 0.3819, 0.5566]]}}, "measured": ["Measured at 153 K: a = 4.117 Å, b = 15.816 Å and c = 10.857 Å (Mitchell et al., Inorganic Chemistry, 2002; COD 4317674). The relaxed volume is 12.4% larger. In the measured cell, the relaxed fractional coordinates put every atom within 0.10 Å of its measured place."], "notes_on_the_results": {"notes": ["Relaxed CsErZnSe₃: space group Cmcm, 12 atoms in the primitive cell, 33.11 Å³ per atom, 5.04 g/cm³", "Neighbours: Cs has 8 Se (2 at 3.81, 4 at 3.87 and 2 at 4.08 Å). Er has 6 Se (4 at 2.91 and 2 at 2.94 Å) [ErSe₆ octahedron, angles 86 to 94°]. Zn has 4 Se (2 at 2.47 and 2 at 2.62 Å) [ZnSe₄ tetrahedron, angles 107 to 120°]. Se1 has 2 Zn at 2.62 Å (109° apart), 2 Er at 2.94 Å and 2 Cs at 3.81 Å. Se2 has 1 Zn at 2.47 Å, 2 Er at 2.91 Å and 3 Cs (2 at 3.87 and 1 at 4.08 Å). The shortest Er–Zn distance is 3.57 Å.", "Formation energy: −1.470 eV per atom, from bcc Cs (space group Im-3m), hcp Er (space group P6_3/mmc), hcp Zn (space group P6_3/mmc) and trigonal Se (space group P3_121).", "Magnetism: no moments survive from a start with parallel spins. Er's 4f moment is left out, since its 4f electrons are held in the core.", "Band gap (BLYP): 2.07 eV, direct, at Γ."]}, "run_times": {"this_calculation": ["The learned potential PET-OMat, first guess at the structure, which DFT may not use (12 atoms): 10 s on 4 vCPUs (AMD EPYC).", "Our DFT code, BLYP single point, 2 runs (12 atoms): 17 s (120 k-points) and 51 s (48 k-points, spin-polarised) on 4 vCPUs (Intel Xeon).", "Our DFT code, BLYP relaxation (12 atoms, 48 k-points, 9 steps): 2.1 min on 4 vCPUs (Intel Xeon).", "Our DFT code, BLYP single point with band energies, 2 runs (12 atoms, 24 k-points): 8 s (bands at 4 k-points) and 23 s (bands at 49 k-points) on 4 vCPUs (Intel Xeon).", "Together these used 16 vCPU-minutes."]}}